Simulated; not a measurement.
{"formula": "C6H4F2", "space_group": "P2_1/c", "property": "band gap", "method": {"name": "HSE06, without phonons or spin–orbit coupling, but for the values that name the coupling", "program": "dft", "known_error": "In our tests on crystals of molecules or rare-gas atoms, HSE06's gap was 2 to 4.6 eV narrower than our G₀W₀'s and 3.8 narrower than one measured band gap, though 0.3 above one edge of absorption."}, "notes": ["Coordinates of k are in the reciprocal axes of the conventional cell."], "values": {"band_gap_eV": 5.01, "gap_type": "indirect", "valence_top_at": "zone-boundary point k = (0.5, 0, 0)", "conduction_bottom_at": "zone-boundary point k = (0.5, 0.5, −0.5)", "least_direct_gap_eV": 5.13, "least_direct_gap_at": "zone-boundary point k = (0.5, 0, 0)", "band_gap_with_spin_orbit_eV": 5.01}, "structure": {"cell": {"a": 5.744, "b": 6.085, "c": 6.877, "beta": 100.75}, "sites": [["C", "4e", 0.0612, 0.204, 0.0896], ["C", "4e", 0.1659, 0.66, 0.5108], ["C", "4e", 0.2314, 0.0398, 0.1005], ["H", "4e", 0.1043, 0.1367, 0.6569], ["H", "4e", 0.4104, 0.0654, 0.1799], ["F", "4e", 0.3314, 0.6792, 0.0245]], "relaxed_in": "r²SCAN+rVV10", "starting_structure": "a measured one from the Crystallography Open Database"}, "ground_state": {"method": "r²SCAN+rVV10", "program": "dft", "energy_above_hull_meV_per_atom": 253, "band_gap_eV": 4.17, "magnetic_order": "none"}, "notes_on_the_results": {"notes": ["Spin–orbit coupling doesn't change the gap in r²SCAN on this structure, and so is taken not to change HSE06's.", "The remaining notes are on the crystal's structure and ground state.", "Its volume ends 12% smaller and its cell's b ends 7% shorter than in the measured structure from which it began. The calculation leaves out thermal and zero-point expansion."]}, "run_times": {"this_property": ["HSE06 single point with band energies (24 atoms, 24 k-points, bands at 5 k-points): 10 s on 16 vCPUs (AMD EPYC).", "r²SCAN single point (24 atoms, 40 k-points): 8 s on 4 vCPUs (AMD EPYC).", "r²SCAN single point (24 atoms, 160 k-points): 7 s on 16 vCPUs (AMD EPYC).", "r²SCAN single point with band energies, 2 runs (24 atoms, 40 k-points): 6 s (bands at 50 k-points) and 7 s (bands at 103 k-points) on 16 vCPUs (AMD EPYC).", "r²SCAN+SOC single point with band energies (24 atoms, 40 k-points, with a search for the band edges over many further k-points): 10 s on 16 vCPUs (AMD EPYC).", "Together these used 11 vCPU-minutes.", "Of these, the runs added for a study of the band edges with spin–orbit coupling (methods run: r²SCAN, r²SCAN+SOC) used 8.5 vCPU-minutes.", "A calculation may also rest on runs that weren't added for it."]}}